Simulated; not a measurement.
{"formula": "AuSO4", "space_group": "C2/c", "property": "orbital make-up of the electronic states", "method": {"name": "r²SCAN, with Löwdin's projections of the states", "program": "our DFT code", "known_error": "In our tests on 61 crystals, our DFT code and VASP agreed within 0.05 eV on a centre and 1 point on a share nine times in ten, but another choice of orbitals often changes a share by 10 to 60% of itself, and typically moves a centre by 0.1 eV, or by 0.3 for an early metal's d and 0.7 for a metal's p."}, "notes": ["Our DFT code projects the states on free atoms' orbitals, made orthogonal by Löwdin's method, and our own script averages over energy, so counts and shares are approximate.", "A shell's centre is the mean energy of the middle 80% of its filled states, over all its element's atoms, and its marks are the means around their 10% and 90% points. Its count includes its share of the bonds, so a formally empty shell has one too.", "What a shell has below the lowest energy that is counted, as in the 2s bands of N, O and F, is left out, so its count can be short.", "Energies are from the valence-band top, and states are counted down to −12 eV. A shell may have gaps between its marks, so its centre is a mean and needn't be a level. Weight in a distant band can pull a mark far out, and the centre too.", "The shares of the highest filled and the lowest empty state are means over any states that are degenerate with them. Those within 0.3 eV can differ, since a flatter band nearby can outweigh that state.", "The rest of the states lies in shells that aren't named, such as most elements' outer s, or in no orbital, as between the atoms. Most metals' empty p shells aren't projected on, so their neighbours' counts and shares take in part of that weight.", "These states are calculated without spin–orbit coupling, which would split Au 5d.", "The remaining notes are on the crystal's structure and ground state.", "r²SCAN can choose the wrong magnetic order, or give one to a crystal that really has none."], "caution": "The crystal's structure or ground state is in some doubt; see the notes after the results.", "values": {"filled_shells": {"Au 5d": {"electrons_per_atom": 9.2, "centre_eV": -2.88, "lower_mark_eV": -5.8, "upper_mark_eV": -1.3}, "S 3p": {"electrons_per_atom": 1.2, "centre_eV": -7.59, "lower_mark_eV": -8.6, "upper_mark_eV": -4.0}, "O 2p": {"electrons_per_atom": 4.8, "centre_eV": -4.51, "lower_mark_eV": -8.5, "upper_mark_eV": -1.6}}, "shares_within_0.3_eV_of_the_valence_band_top_percent": {"O 2p": 49, "Au 5d": 44, "S 3p": 1, "the rest": 6}, "shares_within_0.3_eV_of_the_conduction_band_bottom_percent": {"Au 5d": 55, "O 2p": 36, "S 3p": 2, "the rest": 7}, "shares_of_the_highest_filled_state_percent": {"O 2p": 53, "Au 5d": 41, "S 3p": 1, "the rest": 5}, "shares_of_the_lowest_empty_state_percent": {"Au 5d": 57, "O 2p": 34, "S 3p": 2, "the rest": 7}}, "structure": {"cell": {"a": 8.063, "b": 5.197, "c": 8.284, "beta": 96.78}, "sites": [["Au", "4c", 0.25, 0.25, 0], ["S", "4e", 0, 0.0833, 0.25], ["O", "8f", 0.013, 0.2443, 0.104], ["O", "8f", 0.1534, 0.0779, 0.7755]], "relaxed_in": "r²SCAN", "starting_structure": "a calculated one from the Alexandria database"}, "ground_state": {"method": "r²SCAN", "program": "our DFT code", "energy_above_hull_meV_per_atom": 68, "magnetic_order": "antiferromagnetic"}, "repeats": [{"of": "the analysis of the shells", "report": ["Our own script projected VASP's r²SCAN states of our DFT code's structure on free atoms' orbitals, made orthogonal by Löwdin's method, so counts and shares are approximate.", "Filled states per atom, of the shells that this analysis covers, with their centre, and in brackets their mean energies around the 10% and the 90% mark: Au 5d, 9.2 electrons at −2.89 eV (−5.84 to −1.29); S 3p, 1.2 electrons at −7.54 eV (−8.61 to −3.88); O 2p, 4.9 electrons at −4.48 eV (−8.56 to −1.57).", "Energies are from the valence-band top, and states are counted down to −12 eV. A shell may have gaps between its marks, and a little weight in a distant band can pull either one far out."]}, {"of": "the analysis of the band edges", "report": ["Our own script projected VASP's r²SCAN states of our DFT code's structure on free atoms' orbitals, made orthogonal by Löwdin's method, so counts and shares are approximate.", "States within 0.3 eV of the valence-band top: 49% O 2p, 43% Au 5d, 1% S 3p and 6% in other orbitals. The highest filled state itself is 54% O 2p, 40% Au 5d, 1% S 3p and 5% in other orbitals.", "States within 0.3 eV of the conduction-band bottom: 55% Au 5d, 37% O 2p, 2% S 3p and 7% in other orbitals. The lowest empty state itself is 56% Au 5d, 35% O 2p, 2% S 3p and 7% in other orbitals.", "The analysis covers only Au 5d, S 3p and O 2p, so any other shell, such as the s of Au, counts among the other orbitals, however large its part."]}], "notes_on_the_results": {"notes": ["The remaining notes are on the crystal's structure and ground state.", "The crystal lies 68 meV per atom above another structure of this formula, a measured one (COD 1510264) in space group Pbca.", "Without a U, the gap in r²SCAN of a compound with moments on an open d shell can be several times too narrow."]}, "run_times": {"this_property": ["Our DFT code, r²SCAN single point with density of states (12 atoms, 108 k-points, 1,183-point k-mesh for the density of states, spin-polarised): 72 s on 16 vCPUs (Intel Xeon)."]}}